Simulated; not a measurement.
{"material": "amorphous Al₄₁Mg₂₇Hf₁₈Si₁₄ oxide", "nominal_atomic_percent": {"Al": 16.24, "Hf": 7.13, "Mg": 10.69, "O": 60.4, "Si": 5.54}, "how_its_cells_were_made": "The learned potential PET-MAD-S 1.6 cooled 6 melts of about 98 atoms (starting temperature 3200 to 3600 K) at 70 to 80 K/ps, with its pressure corrected to DFT's, to 45% of their starting temperature, and then to 300 K in a few ps. VASP, in r²SCAN+rVV10 without spin, then relaxed each glass's atoms and volume at 0 K. Springs kept the hot anions from pairing. So fast a quench leaves more disorder than a real glass has, and the composition may really crystallise or unmix.", "cell": "Number 5 of 6. One cell's values scatter about the glass's.", "atoms_in_the_cell": {"Al": 16, "Hf": 7, "Mg": 11, "O": 59, "Si": 5}, "structure": {"method": "A learned potential's quench, last relaxed in r²SCAN+rVV10 by our DFT code.", "cubic_cell_side_angstrom": 10.315, "positions_angstrom": {"Al": [[4.27, 1.08, 5.72], [6.65, 2.2, 6.95], [0.66, 1.25, 3.86], [7.37, 8.72, 4.07], [7.96, 1.17, 9.58], [3.64, 2.34, 2.94], [8.92, 2.9, 1.95], [6.27, 2.38, 1.17], [8.28, 4.88, 10.05], [0.07, 8.41, 6.79], [0.3, 10.28, 9.09], [1.15, 5.45, 6.84], [0.93, 4.17, 9.72], [0.61, 7.11, 0.4], [5.37, 6.63, 5.58], [6.72, 1.46, 3.95]], "Hf": [[2.9, 5.75, 3.89], [6.56, 4.39, 4.09], [8.53, 6.3, 2.42], [8.21, 7.71, 9.04], [0.43, 8.24, 3.8], [3.55, 3.14, 8.32], [5.08, 5.16, 0.95]], "Mg": [[6.94, 9.48, 6.6], [6.29, 5.08, 7.64], [8.82, 6.03, 5.72], [9.81, 2.87, 7.64], [2.09, 3.07, 5.18], [9.37, 3.35, 4.91], [1.48, 0.65, 6.51], [0.99, 4.33, 2.15], [4.85, 0.04, 9.4], [3.41, 8.1, 1.47], [9.6, 10.02, 1.32]], "O": [[3.29, 1.25, 1.58], [2.39, 1.47, 3.99], [3.08, 2.03, 6.58], [7.31, 2.69, 5.33], [6.88, 5.52, 5.8], [10.25, 10.16, 3.11], [3.46, 9.87, 5.56], [6.32, 8.69, 8.49], [8.7, 1.61, 0.82], [4.98, 3.33, 2.04], [6.33, 8.08, 5.32], [4.87, 9.25, 0.75], [0.3, 6.89, 5.99], [4.81, 5.18, 4.58], [3.81, 8.61, 8.54], [1.11, 0.26, 0.31], [10.06, 7.93, 1.72], [8.14, 6.58, 0.46], [0.35, 1.99, 5.47], [6.61, 5.71, 2.52], [3.24, 1.38, 9.33], [4.02, 4.23, 9.86], [9.19, 4.56, 1.47], [5.28, 6.71, 9.92], [1.13, 5.48, 0.52], [1.72, 4.05, 8.14], [4.82, 9.23, 3.34], [6.82, 3.95, 0.27], [0.47, 1.29, 8.08], [5.66, 0.74, 6.81], [0.64, 9.43, 5.48], [8.75, 7.61, 4.09], [3.77, 7.37, 4.99], [4.97, 1.92, 4.3], [9.57, 3.94, 9.3], [9.92, 4.47, 6.47], [6.25, 1.29, 10.01], [7.38, 2.78, 2.82], [10.14, 7.45, 9.19], [1.27, 9.15, 8.03], [5.44, 3.37, 7.51], [2.3, 4.91, 5.64], [8.91, 9.89, 9.64], [7.44, 0.04, 4.67], [7.81, 5.83, 8.47], [0.96, 6.2, 3.31], [2.41, 8.58, 3.25], [2.12, 7.97, 0.0], [2.64, 3.86, 3.2], [7.11, 8.72, 2.31], [5.05, 6.57, 7.35], [2.09, 6.62, 7.91], [1.49, 2.88, 0.47], [8.58, 4.93, 4.01], [10.25, 2.71, 3.05], [8.02, 1.89, 7.97], [6.16, 0.83, 2.25], [3.81, 6.27, 2.06], [8.68, 8.54, 7.17]], "Si": [[3.6, 8.85, 4.34], [2.28, 7.97, 8.69], [5.11, 7.58, 8.6], [5.75, 9.59, 2.04], [2.26, 1.44, 0.39]]}}, "density": {"method": "The volume that VASP's r²SCAN+rVV10 gave after the learned potential's quench.", "known_error": "It was 4% from the measured density (root mean square) in 45 oxide glasses and dense films.", "g_per_cm3": 4.59}, "thermal_conductivity": {"method": "Calculated by the harmonic theory of Allen and Feldman, in r²SCAN+rVV10 without spin, by our plane-wave PAW DFT code. That relaxed the cell's atoms again at its volume, to 0.003 eV/Å, and found its force constants by perturbation theory, at 500 eV and Γ. They were interpolated to 4×4×4 wavevectors, with the long-ranged forces of the Born charges. A mode's diffusivity sums its couplings to the others by the heat flux, and we gave that sum's delta function a Gaussian's standard deviation of 1.4 meV, which is four spacings of the lower half of the modes. The modes have Bose–Einstein statistics, and the structure is frozen at every temperature. Anharmonicity, the long free paths of sound waves, any electrons' heat and a film's interfaces are left out.", "known_error": "It usually reads low, and it failed its check on films. For about 55 bulk oxide glasses at room temperature, it gave a median 0.8 of the measured value, and 0.65 to 1.1 for eight in ten. About a quarter of those were measured as diffusivities, which we multiplied by our own heat capacities. For 19 oxide and nitride films the median was 0.8 too, but that range was 0.5 to 1.6, and it predicted the changes between one laboratory's films no better than assuming none. In–Zn and In–Ga–Zn oxides read 0.45 to 0.75, and no oxide of Hf or Zr could be checked. Other temperatures are nearly unchecked, and the cold values can be much lower still, as Si₃N₄'s was at 100 K.", "at_300_k_w_per_m_k": 1.07, "along_x_y_and_z_at_300_k_w_per_m_k": [1.07, 1.09, 1.06], "by_temperature_w_per_m_k": {"100 K": 0.447, "150 K": 0.679, "200 K": 0.853, "250 K": 0.979, "300 K": 1.07, "400 K": 1.19, "500 K": 1.25, "600 K": 1.29}}, "dielectric_response": {"method": "Perturbation theory in r²SCAN+rVV10 by our DFT code, on a shifted 2×2×2 mesh, with the ions' part from the harmonic modes at Γ. One soft mode can dominate that part in a cell.", "known_error": "These weren't themselves checked against measurements. In 356 oxide cells both constants were a median 2% above those of a method in VASP, whose static constant erred by about 25% against measured oxides. That one was 1.6 to 1.8 times too high for five of nine films with much La or Zr, and only 0.4 to 0.6 of the four highest measured constants, those of Nb₂O₅, SrTa₂O₆, LaLuO₃ and a bismuth borate.", "electronic_dielectric_constant": 3.13, "static_dielectric_constant": 11.2, "mean_born_charges_e": {"Al": 2.75, "Hf": 4.71, "Mg": 2.1, "O": -1.98, "Si": 3.3}}, "run_times": ["r²SCAN+rVV10 relaxation, perturbation theory with a field and Allen–Feldman sums in our DFT code (98 atoms): 471 s on 16 vCPUs (AMD EPYC)."]}